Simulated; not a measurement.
{"formula": "Fe2Ni", "space_group": "Cmcm", "property": "surface energy and work function", "of": {"face": "(0 0 1)", "termination": "Fe2Ni, with Fe2Ni at 1.87 Å beneath it as cut"}, "method": {"name": "r²SCAN on a slab", "program": "dft", "known_error": "In our r²SCAN tests on four faces of Fe and Ni, work functions were 0.25 to 1.0 eV too low, and Fe's mean surface energy matched measurement; other magnets' are untested."}, "notes": ["The slab was started in the crystal's magnetic order, and no other was tried at the face.", "The surface stress is rough: in our test on one face of a metal, it went from 0.8 to 1.9 N/m with the mesh and the thickness.", "The moments are sizes, for each element's outermost atoms, however deep those lie. Each is within a sphere whose radius is about 0.4 of its atom's shortest bond, so a change in that bond at the face changes the value by that alone.", "The cut breaks 32.3 Fe–Ni (2.47 to 2.73 Å), 26.9 Fe–Fe (2.47 to 2.67 Å) and 5.4 Ni–Ni (2.60 Å) bonds per nm², for the two new faces together.", "The slab is bare and stoichiometric. A learned potential (PET-OMat) chose its cut and starting positions, from which r²SCAN relaxed it. A reconstruction may have been missed, and no other thickness was tried.", "The remaining notes are on the crystal's structure and ground state.", "r²SCAN puts the magnetic metals Cr, Fe and Co too low in energy beside many of their compounds, so one that has been made can seem unstable, most of all where that element is among its competing phases.", "r²SCAN can give a metal moments that are too large, or that the real one lacks, and can choose the wrong order."], "caution": "The crystal's structure or ground state is in some doubt; see the notes after the results.", "structure": {"cell": {"a": 3.228, "b": 11.513, "c": 3.736}, "sites": [["Fe", "4c", 0, 0.0829, 0.25], ["Fe", "4c", 0, 0.7511, 0.25], ["Ni", "4c", 0, 0.4214, 0.25]], "relaxed_in": "r²SCAN", "starting_structure": "a calculated one from the Alexandria database", "slab": {"atoms": 24, "thickness_A": 14.9, "surface_cell": {"a": 3.23, "b": 5.98, "gamma": 74.3}}}, "values": {"surface_energy_J_per_m2": 2.46, "work_function_eV": 4.55, "tensile_surface_stress_averaged_over_directions_N_per_m": 3.0, "outer_atoms_move_out_from_slab_middle_A": {"Fe": 0.03, "Ni": -0.12}, "moment_within_spheres_of_topmost_atoms_μB": {"Fe": 3.13, "Ni": 0.88}, "their_moment_within_spheres_in_the_crystal_μB": {"Fe": 2.98, "Ni": 0.9}}, "ground_state": {"method": "r²SCAN", "program": "dft", "energy_above_hull_meV_per_atom": 37, "magnetic_order": "ferromagnetic"}, "notes_on_the_results": {"notes": ["The remaining notes are on the crystal's structure and ground state.", "Learned potentials relaxed some other structures of this formula and put them higher, and DFT didn't calculate them, so one may still be lower."]}, "run_times": {"this_property": ["The learned potential PET-OMat, first guess at the structure, which DFT may not use (6 atoms): 11 s on 4 vCPUs (Intel Xeon).", "The learned potential PET-OMat, screening and relaxations of candidate slabs, 3 runs (at most 96 atoms): from 35 s (1 face) to 2.2 min (14 faces) on 16 vCPUs, summing to 3.4 min.", "r²SCAN relaxation in a fixed cell (36 atoms, 48 k-points, spin-polarised, cell with vacuum, 6 steps): 3.2 min on 16 vCPUs (Intel Xeon 6975P-C).", "r²SCAN single point (36 atoms, 88 k-points, spin-polarised, cell with vacuum): 7 s on one H100 GPU.", "r²SCAN single point, 3 runs (6 atoms, spin-polarised): from 60 s (3,060 k-points) to 1.9 min (2,816 k-points) on 4 vCPUs, summing to 4.0 min.", "r²SCAN relaxation in a fixed cell, 2 runs (spin-polarised, cell with vacuum): 50 s (18 atoms, 120 k-points, 4 steps) and 96 s (24 atoms, 84 k-points, 5 steps) on 16 vCPUs (AMD EPYC).", "r²SCAN single point, 2 runs (spin-polarised, cell with vacuum): 54 s (18 atoms, 255 k-points) and 1.9 min (24 atoms, 170 k-points) on 16 vCPUs (AMD EPYC).", "Together these used 3.4 vCPU-hours and 7 s of an H100.", "These runs were for 3 cuts of its faces together."]}}